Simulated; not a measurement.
{"formula": "Zn3O(SO4)2", "space_group": "P2_1/m", "property": "pair of antisites", "of": {"defect": "O and S on each other's sites", "charge": 0}, "method": {"name": "r²SCAN supercell, relaxed in a fixed cell", "program": "dft", "known_error": "It wasn't checked against measurement; in our tests larger cells changed it by up to 0.52 eV, and may change it by more where the two atoms aren't neighbours or leave their sites."}, "notes": ["Only the neutral defect was calculated, though in a crystal with a gap a charged one may cost less.", "An element's sites are numbered in the order in which the structure lists them.", "The remaining notes are on the crystal's structure and ground state.", "The gap in r²SCAN is typically 20 to 30% too narrow, by our tests."], "values": {"energy_to_exchange_two_nearby_atoms_eV": null}, "structure": {"cell": {"a": 7.397, "b": 6.651, "c": 7.934, "beta": 117.83}, "sites": [["Zn", "2a", 0, 0, 0], ["Zn", "2e", 0.1662, 0.25, 0.7778], ["Zn", "2e", 0.3743, 0.25, 0.2572], ["S", "2e", 0.5556, 0.25, 0.7143], ["S", "2e", 0.8489, 0.25, 0.3], ["O", "2e", 0.1301, 0.25, 0.008], ["O", "2e", 0.3983, 0.25, 0.5135], ["O", "2e", 0.4529, 0.25, 0.8351], ["O", "2e", 0.6333, 0.25, 0.2556], ["O", "2e", 0.9775, 0.25, 0.506], ["O", "4f", 0.1085, 0.5698, 0.7869], ["O", "4f", 0.3108, 0.5703, 0.2422]], "relaxed_in": "r²SCAN", "starting_structure": "a measured one from the Crystallography Open Database"}, "ground_state": {"method": "r²SCAN", "program": "dft", "energy_above_hull_meV_per_atom": 6, "magnetic_order": "none"}, "notes_on_the_results": {"notes": ["Its energy isn't settled. Of the 50 atoms over 5.0 Å away, it moves 2 by more than the 0.5 Å that is allowed. The largest such move is O's 0.88 Å, so the supercell may be too small for it, or the crystal unstable. In a supercell of 112 atoms that repeats every 10.4 Å, the calculation gave 11.31 eV for the exchange of O1–S2 (4.17 Å). The swap is set against the supercell relaxed without it, which lies 0.16 eV under the undistorted crystal. The cell's net moment changed by 2.00 μB. A lone swap's energy in this crystal may be very different, so nothing here counts as a value. A learned potential (PET-OMat) finds the crystal itself ready to distort, as DFT does, so DFT started from the undistorted crystal. Other minima weren't looked for, and one may be lower. O2–S2 (3.60 Å) and O5–S1 (4.16 Å) don't count, since on relaxing one of the two atoms goes back to its own site. But the exchange of O2–S2 (3.60 Å) then leaves another defect, with an atom of S 1.7 Å from the nearest S site. That takes only about 9.5 eV, on the relaxation's k-points and with no further check, so the crystal may disorder more easily than its swap suggests."]}, "run_times": {"this_property": ["The learned potential PET-OMat, relaxations of a supercell with an antisite pair, 2 runs (112 atoms): 2.5 min (2 defect positions) and 5.3 min (24 defect positions) on 16 vCPUs (AMD EPYC).", "r²SCAN relaxation in a fixed cell, 48 runs (112 atoms, 9 k-points): from 61 s (8 steps) to 18 min (spin-polarised, 49 steps) on 16 vCPUs (AMD EPYC), summing to 3.3 h.", "r²SCAN single point, 59 runs (112 atoms): from 33 s (12 k-points) to 3.3 min (9 k-points, spin-polarised) on 16 vCPUs, summing to 91 min.", "r²SCAN single point, 2 runs (28 atoms): 18 s (36 k-points) and 18 s (48 k-points) on 4 vCPUs (AMD EPYC).", "Together these used 80 vCPU-hours.", "Its runs, timed or not, include those on the perfect crystal."]}}